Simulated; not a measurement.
{"material": "amorphous SiO₂/largely crystalline HfO₂ with an oxide layer of 50% Ce and 50% Gd", "family": "dipole layers between amorphous silica and largely crystalline hafnia", "design": {"dopant": "Ce", "codopant": "Gd", "share": 50}, "added_cations_1e14_per_cm2": {"Ce": 3.63, "Gd": 3.63}, "method": "Learned potentials made this structure. NEP89 quenched the two films, and PET-MAD relaxed them, and then, with every mass set to 25 u, melted the middle of the stack at 5000 K, held it at 3200 K for 4.5 ps, cooled it to 1400 K in 9 ps and then to 100 K, and relaxed it. r²SCAN in VASP at 420 eV (PAW, Γ point, dipole correction) then relaxed it for up to 12 steps, towards 0.12 eV/Å. Atoms tagged 0 stayed where the potentials put them, and those tagged 2 moved as one body. A threshold shift is the vacuum step of a blank, which is the same stack with a layer of HfO₂, less this stack's. The learned potential is poor for open 4f shells, so it melted Y in place of Gd, and only the DFT relaxation tells the two apart. There Gd is trivalent, with its 4f electrons held in the core, so their levels are left out of the gap. Our DFT code has no PAW file of Eu, Gd or Yb with 4f in the core, so VASP calculated these cells. The undoped ones are our DFT code's.", "check_against_measurements": "This method missed its check: for six elements, differences between mean shifts were 0.32 V off, where 0.25 was allowed and predicting no change gives 0.44. That supports a large change's direction, and not its size. The other quantities are unchecked. No measured shift was compared for Ce. Measured with Gd alone, in other stacks: about −0.35 V from a cap of unknown dose, though +0.11 V without the gate's silicon overlayer (Caraveo-Frescas et al., Applied Physics Letters, 2012).", "limits": "There is no silicon channel, gate metal or fixed charge, and the layer was put at the interface by hand. The potentials have no explicit long-range electrostatics. PET-MAD's energies favour large dipoles more than r²SCAN's do, so it probably exaggerates differences between layers. The slab's free faces can set its gap. The melt's height is fixed by an assumed volume for each oxide, which the added thickness mostly repeats.", "note": "This is one small glass. Its step scatters from glass to glass by 0.6 to 1.2 V, depending on the layer, so only the mean of many is a prediction. A state's shares are of its weight inside VASP's PAW spheres, and another division would give other shares.", "zero_of_the_shifts": "The blank only adds HfO₂ to HfO₂, which should shift nothing, yet its vacuum step lies 0.26 ± 0.05 V from that of the stack with no layer, for an unknown cause. So the zero of these shifts is unsure by about that much, and those from the blank were mostly more negative than the measured ones.", "threshold_shift_of_all_cells_V": {"mean": -0.372, "standard_error": 0.061, "cells": 125, "mean_from_the_stack_with_no_layer": -0.116}, "r2SCAN": {"vacuum_step_hafnia_less_silica_eV": -1.355, "slab_gap_eV": 1.218, "highest_filled_state_shares": {"O": 0.89, "Si": 0.02, "Hf": 0.0, "Gd": 0.04, "Ce": 0.05}, "lowest_empty_state_shares": {"O": 0.01, "Si": 0.0, "Hf": 0.0, "Gd": 0.0, "Ce": 0.98}, "threshold_shift_V": 0.253, "largest_force_left_eV_per_angstrom": 0.297, "dopants": {"Ce": {"effective_coordination_number": 5.37, "oxygen_bond_angstrom": 2.264, "share_of_its_oxygens_on_Si": 0.52, "share_of_its_oxygens_on_Hf": 0.52}, "Gd": {"effective_coordination_number": 4.93, "oxygen_bond_angstrom": 2.274, "share_of_its_oxygens_on_Si": 0.65, "share_of_its_oxygens_on_Hf": 0.35}}, "Si_O_Si_bridges": 38, "oxygens_on_one_Si": 20, "O_O_bonds": 0}, "structure_from_the_learned_potentials": {"cell_angstrom": [10.5, 10.5, 29.0], "elements": "O Si O Si O O Si Si O Si O Si O O O O Si O O O O Si Si O O O Si O O O O O Si O O O O Si O O O O Si O O Si Si Si O O O Si O O Si O O O O O O Si Si O O O O O Si Si Si Si O O O O O Hf O Hf O Hf O O O O Hf O O O Hf O O O Hf Hf O O O O O Hf O O O Hf O O O O O Hf Hf Hf Hf Hf Hf O O Hf O O O O Hf Hf O Hf O O Hf O Hf O O O O Hf Hf Hf O O O O Gd Ce O Gd O O Ce O Gd O O O O O Gd O Ce O O O O Ce", "tags": "1100011110000011101010000110011010101000100101000000110010011111111111001212111211112212122112111112212212221221121221222122121222221111221212111111111111111111111111", "positions_angstrom": [[2.926, 4.056, 12.158], [6.494, 2.444, 11.002], [5.775, 4.204, 5.329], [0.482, 7.724, 5.973], [7.397, 4.171, 7.339], [2.133, 3.326, 9.601], [5.658, 10.17, 10.808], [6.73, 4.904, 15.533], [8.581, 6.827, 11.772], [7.151, 4.893, 5.892], [1.87, 5.605, 8.208], [2.647, 4.184, 8.218], [4.549, 8.046, 6.23], [10.038, 4.964, 7.204], [6.899, 2.661, 9.427], [7.255, 5.408, 9.98], [5.756, 6.088, 9.696], [0.224, 9.252, 5.428], [5.735, 7.319, 10.745], [6.677, 8.81, 7.343], [5.394, 1.24, 11.034], [1.114, 0.074, 5.881], [10.056, 5.0, 5.573], [2.691, 8.866, 8.134], [0.391, 0.531, 7.249], [1.0, 1.876, 11.471], [1.286, 1.895, 9.85], [0.072, 7.45, 7.548], [1.223, 1.496, 5.1], [9.975, 5.925, 9.649], [9.933, 1.475, 13.708], [8.544, 4.627, 5.068], [2.755, 9.628, 9.596], [0.797, 4.043, 5.092], [2.32, 0.7, 9.441], [3.434, 2.932, 5.384], [6.81, 10.095, 9.65], [5.918, 7.465, 6.862], [4.088, 4.281, 7.483], [10.306, 6.548, 5.09], [4.843, 0.959, 15.842], [8.363, 1.619, 7.434], [0.286, 5.98, 8.229], [7.767, 2.056, 11.912], [2.669, 10.062, 5.934], [9.372, 7.332, 13.167], [9.507, 0.617, 8.056], [7.537, 9.067, 8.689], [5.611, 6.534, 8.154], [2.092, 7.518, 5.921], [8.942, 9.605, 8.161], [4.738, 3.371, 6.286], [8.042, 7.716, 9.374], [10.242, 1.485, 9.319], [7.131, 2.637, 7.824], [1.788, 3.089, 7.346], [10.315, 6.086, 13.6], [5.706, 2.26, 7.057], [6.842, 6.506, 5.924], [10.015, 8.818, 12.993], [6.371, 9.589, 12.169], [0.918, 1.968, 13.071], [4.343, 4.57, 11.676], [4.479, 5.148, 10.108], [4.497, 5.821, 12.763], [8.299, 4.724, 16.104], [4.274, 9.568, 10.225], [1.811, 8.939, 10.688], [3.421, 0.617, 16.525], [8.516, 6.427, 10.182], [1.808, 2.898, 5.708], [3.081, 8.616, 6.568], [6.858, 0.162, 18.083], [2.073, 9.008, 23.928], [7.372, 5.259, 18.354], [5.573, 9.006, 23.923], [5.631, 5.353, 20.266], [0.257, 6.481, 19.777], [5.799, 7.839, 19.819], [3.824, 2.608, 23.49], [1.786, 2.742, 19.373], [3.603, 1.724, 19.766], [7.126, 4.852, 13.938], [2.45, 7.728, 13.865], [3.826, 4.078, 22.099], [7.326, 4.077, 22.108], [5.639, 4.126, 18.487], [2.082, 6.565, 23.872], [3.355, 8.358, 19.188], [0.323, 4.081, 22.111], [7.323, 2.604, 23.494], [7.974, 7.974, 17.966], [5.493, 0.191, 20.297], [9.073, 6.564, 23.879], [5.003, 9.374, 18.815], [0.34, 1.39, 19.747], [2.345, 1.842, 16.412], [3.77, 0.456, 18.153], [2.113, 5.701, 20.22], [2.077, 3.757, 23.919], [7.327, 1.352, 21.908], [6.646, 1.535, 16.331], [3.832, 6.606, 21.913], [0.316, 1.355, 21.913], [10.458, 0.317, 18.008], [5.576, 5.195, 22.396], [0.321, 9.326, 22.114], [7.326, 6.604, 21.917], [4.995, 8.559, 16.97], [3.822, 9.326, 22.107], [9.071, 3.755, 23.927], [9.057, 4.038, 18.019], [3.942, 6.638, 19.83], [3.825, 7.857, 23.5], [3.531, 7.833, 15.56], [0.323, 7.86, 23.507], [9.073, 5.196, 22.403], [2.071, 0.366, 20.317], [5.575, 1.312, 23.86], [7.324, 7.856, 23.504], [3.822, 1.351, 21.908], [0.46, 7.998, 18.533], [7.326, 9.324, 22.109], [5.575, 6.562, 23.873], [9.404, 9.132, 18.761], [0.322, 2.608, 23.498], [9.098, 7.852, 20.271], [5.574, 10.44, 22.39], [0.326, 6.607, 21.922], [9.071, 9.007, 23.932], [2.072, 10.443, 22.396], [5.571, 3.754, 23.92], [7.463, 6.698, 19.782], [5.608, 2.657, 19.929], [4.084, 5.53, 18.163], [9.105, 5.317, 20.216], [2.072, 1.316, 23.864], [9.072, 10.444, 22.397], [7.261, 1.429, 19.676], [2.076, 5.197, 22.397], [2.723, 9.721, 15.994], [9.07, 1.313, 23.871], [0.292, 5.125, 18.17], [3.933, 3.03, 18.146], [0.432, 1.082, 15.952], [6.124, 7.214, 12.832], [5.672, 3.645, 11.722], [8.002, 0.399, 13.264], [7.257, 2.67, 17.964], [9.014, 0.105, 20.222], [2.303, 4.243, 17.49], [7.646, 2.216, 14.742], [1.605, 9.324, 12.738], [10.101, 2.96, 16.539], [1.804, 0.794, 13.739], [5.83, 3.751, 16.257], [8.065, 7.642, 14.129], [6.073, 6.34, 15.82], [2.082, 5.458, 13.623], [2.736, 5.863, 15.757], [9.064, 3.745, 14.234], [0.895, 3.456, 13.756], [9.189, 2.602, 19.504], [5.096, 8.29, 14.398], [7.583, 10.327, 15.434], [6.933, 8.342, 16.032]]}, "structure_after_r2SCAN": {"cell_angstrom": [10.5, 10.5, 29.0], "elements": "O Si O Si O O Si Si O Si O Si O O O O Si O O O O Si Si O O O Si O O O O O Si O O O O Si O O O O Si O O Si Si Si O O O Si O O Si O O O O O O Si Si O O O O O Si Si Si Si O O O O O Hf O Hf O Hf O O O O Hf O O O Hf O O O Hf Hf O O O O O Hf O O O Hf O O O O O Hf Hf Hf Hf Hf Hf O O Hf O O O O Hf Hf O Hf O O Hf O Hf O O O O Hf Hf Hf O O O O Gd Ce O Gd O O Ce O Gd O O O O O Gd O Ce O O O O Ce", "tags": "1100011110000011101010000110011010101000100101000000110010011111111111001212111211112212122112111112212212221221121221222122121222221111221212111111111111111111111111", "positions_angstrom": [[2.91, 3.889, 12.166], [6.566, 2.49, 11.026], [5.775, 4.204, 5.329], [0.482, 7.724, 5.973], [7.397, 4.171, 7.339], [2.132, 3.328, 9.593], [5.683, 10.123, 10.846], [6.816, 4.841, 15.49], [8.509, 6.805, 11.729], [7.151, 4.893, 5.892], [1.87, 5.605, 8.208], [2.647, 4.184, 8.218], [4.549, 8.046, 6.23], [10.038, 4.964, 7.204], [6.9, 2.628, 9.432], [7.203, 5.379, 9.968], [5.692, 6.045, 9.677], [0.224, 9.252, 5.428], [5.645, 7.269, 10.726], [6.677, 8.81, 7.343], [5.592, 1.196, 11.221], [1.114, 0.074, 5.881], [10.056, 5.0, 5.573], [2.691, 8.866, 8.134], [0.391, 0.531, 7.249], [1.072, 1.756, 11.418], [1.303, 1.883, 9.796], [0.072, 7.45, 7.548], [1.223, 1.496, 5.1], [9.942, 5.908, 9.638], [9.978, 1.4, 13.56], [8.544, 4.627, 5.068], [2.766, 9.655, 9.564], [0.797, 4.043, 5.092], [2.341, 0.716, 9.34], [3.434, 2.932, 5.384], [6.827, 10.079, 9.68], [5.918, 7.465, 6.862], [4.088, 4.281, 7.483], [10.306, 6.548, 5.09], [4.869, 0.868, 15.705], [8.363, 1.619, 7.434], [0.286, 5.98, 8.229], [7.909, 2.267, 11.922], [2.669, 10.062, 5.934], [9.295, 7.386, 13.092], [9.507, 0.617, 8.056], [7.537, 9.067, 8.689], [5.611, 6.534, 8.154], [2.092, 7.518, 5.921], [8.942, 9.605, 8.161], [4.738, 3.371, 6.286], [8.012, 7.695, 9.344], [10.239, 1.48, 9.318], [7.131, 2.637, 7.824], [1.788, 3.089, 7.346], [10.313, 6.209, 13.484], [5.706, 2.26, 7.057], [6.842, 6.506, 5.924], [9.86, 8.914, 12.865], [6.357, 9.446, 12.172], [0.965, 2.004, 12.997], [4.272, 4.494, 11.636], [4.416, 5.074, 10.061], [4.349, 5.794, 12.674], [8.399, 4.502, 15.884], [4.274, 9.65, 10.226], [1.805, 8.974, 10.644], [3.445, 0.602, 16.424], [8.468, 6.402, 10.145], [1.808, 2.898, 5.708], [3.081, 8.616, 6.568], [6.813, 0.044, 17.887], [2.178, 8.87, 23.755], [7.481, 5.123, 18.193], [5.678, 8.868, 23.751], [5.735, 5.221, 20.107], [0.359, 6.291, 19.628], [5.897, 7.663, 19.492], [3.929, 2.47, 23.317], [1.875, 2.617, 19.247], [3.676, 1.621, 19.647], [7.021, 4.864, 13.846], [2.343, 7.807, 13.8], [3.931, 3.94, 21.926], [7.431, 3.938, 21.936], [5.744, 4.001, 18.36], [2.187, 6.427, 23.7], [3.376, 8.229, 19.202], [0.428, 3.943, 21.939], [7.428, 2.466, 23.322], [8.135, 7.896, 17.777], [5.599, 0.038, 20.15], [9.178, 6.426, 23.707], [4.963, 9.254, 18.722], [0.42, 1.253, 19.6], [2.396, 1.857, 16.35], [3.808, 0.367, 18.031], [2.224, 5.52, 20.042], [2.182, 3.618, 23.747], [7.433, 1.213, 21.736], [6.67, 1.431, 16.208], [3.937, 6.468, 21.741], [0.421, 1.217, 21.741], [10.602, 0.131, 17.902], [5.681, 5.057, 22.224], [0.426, 9.188, 21.942], [7.432, 6.466, 21.745], [4.872, 8.499, 16.862], [3.927, 9.188, 21.935], [9.177, 3.617, 23.755], [9.143, 3.848, 17.85], [4.043, 6.484, 19.673], [3.93, 7.719, 23.328], [3.414, 7.834, 15.489], [0.428, 7.721, 23.335], [9.179, 5.058, 22.231], [2.17, 0.252, 20.165], [5.68, 1.174, 23.687], [7.429, 7.718, 23.331], [3.928, 1.213, 21.736], [0.6, 7.773, 18.363], [7.431, 9.185, 21.937], [5.68, 6.424, 23.701], [9.587, 8.951, 18.624], [0.427, 2.47, 23.325], [9.216, 7.679, 20.102], [5.68, 10.302, 22.218], [0.431, 6.469, 21.75], [9.177, 8.869, 23.759], [2.177, 10.305, 22.224], [5.676, 3.616, 23.748], [7.572, 6.559, 19.612], [5.727, 2.513, 19.783], [4.154, 5.38, 18.013], [9.192, 5.169, 20.076], [2.177, 1.178, 23.692], [9.177, 10.306, 22.225], [7.334, 1.259, 19.512], [2.182, 5.059, 22.225], [2.636, 9.763, 15.896], [9.175, 1.175, 23.698], [0.373, 4.943, 18.037], [4.043, 2.908, 18.053], [0.496, 0.926, 15.821], [6.071, 7.091, 12.808], [5.665, 3.659, 11.689], [8.04, 0.265, 13.168], [7.342, 2.525, 17.821], [9.12, -0.053, 20.058], [2.384, 4.1, 17.412], [7.6, 2.122, 14.564], [1.519, 9.431, 12.675], [10.178, 2.744, 16.532], [1.884, 0.91, 13.743], [5.895, 3.673, 16.163], [8.002, 7.654, 14.072], [6.252, 6.281, 15.895], [2.014, 5.508, 13.524], [2.715, 5.875, 15.654], [8.9, 3.616, 13.82], [0.756, 3.507, 13.592], [9.272, 2.438, 19.35], [5.027, 8.117, 14.363], [7.688, 10.288, 15.337], [6.889, 8.325, 16.013]]}, "run_times": ["melt and quench of 2 cells with the learned potential PET-MAD, 64 runs (166 atoms): 2,301 to 6,951 s each on 4 vCPUs (AMD EPYC, Intel Xeon).", "r²SCAN relaxation in VASP, 128 runs (166 atoms): 1,410 to 22,341 s each on 16 vCPUs (AMD EPYC, Intel Xeon).", "HSE06 single point in VASP, 4 runs (166 atoms): 1,555 to 2,785 s each on 16 vCPUs (AMD EPYC, Intel Xeon)."]}